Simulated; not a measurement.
{"material": "amorphous AlTaO₄ on monolayer WS₂", "family": "amorphous insulators on monolayer channels", "design": {"channel": "WS2", "host": "Ta", "guest": "Al", "share": 0.5, "nitrogen": 0}, "what": "one periodic stack of amorphous AlTaO₄ and monolayer WS₂, with two interfaces", "formula": "Al20Ta20W12H8O84S24", "method": "A stack is periodic, with one perfect trigonal prismatic sheet of 12 formula units between the two faces of a film of the insulator. The film was melted and quenched alone by the learned potential PET-MAD, with every mass set to 25 u, and four hydrogens on each face, which extra anions balance (two H₂O in an oxide). Restraints kept it within 21 Å, the anions apart, and each hydrogen on an anion near its face. That potential, with D3's dispersion, laid the sheet on the film and set the stack's height. Then r²SCAN+rVV10 relaxed its atoms for up to about eight steps at Γ, and r²SCAN at one other k-point lined up the sheet and the film's middle by the potentials at their atoms. The insulator's edges are medians over 6 cells of the glass alone, which PET-MAD quenched and r²SCAN relaxed. They are from PBE0 with 1/ε∞ of exact exchange, in one snapshot of PET-MAD's zero-point and 300 K vibrations. The sheet is cut from the 2H crystal, as r²SCAN+rVV10 relaxes that. Its edges are the free sheet's in HSE06, each moved as spin–orbit coupling moves r²SCAN's. The code is our DFT code, but for the crystal, the spin–orbit shifts and the glass's ε∞, which are VASP's.", "check_against_measurements": {"summary": "This method failed its check, against 20 barriers for holes by photoemission on MoS₂ and WS₂ of one or more layers. A change of insulator was 1.31 eV off (root mean square), where 0.5 was allowed and predicting no change gives 1.28. The values were 1.0 eV off, and the worst, one each of TiO₂ and ZnO, 2.5 eV. Three changes of channel on silica were 0.95 eV off, against 0.57. Six conduction edges by internal photoemission were from 0.4 eV too low to 1.4 eV too high. These figures are from before hydrogen was tethered to the anions in the melt. The channel's gap, which the barrier for electrons subtracts, is unchecked, as are the density, the permittivity and the bonds.", "properties": {}}, "caveats": ["The barriers rest on the dipoles of the film's faces, which the potential and the assumed amount of hydrogen set, and the standard errors leave that out. The potential feels no long-range field, and nothing keeps a film unpolarised. So a stack's barriers are for the film's middle, between faces whose own can differ by 2 eV. An insulator that is grown on a sheet may meet it quite differently, and its screening of the sheet's gap isn't included.", "A stack has a gap if r²SCAN gives it over 0.3 eV at its one k-point. The others are averaged in, and the mean is unsound if they are the majority.", "By our own rule, a cell is partly crystallised if its cations' strongest Bragg peak is over half a perfect crystal's. Glassy ones have 0.15 to 0.4 of it, and some lie between.", "The hybrid's gaps of these glasses can miss those of real films by about 2 eV either way. Silica's is 9.9 eV against a measured 8.9 (Afanas'ev and Stesmans, 2000).", "The quick quench leaves defects in some films, such as molecules of water, or silicon with under four anions."], "against_photoemission": "This very pair wasn't compared. In the check's Al₂O₃ on monolayer WS₂, the barrier for holes is 0.32 eV above one group's measured value. This design may miss by another amount.", "this_stack": {"electron_barrier_ev": 1.042, "hole_barrier_ev": 3.23, "r2scan_gap_at_one_k_point_ev": 2.434}, "mean_of_all_stacks": {"electron_barrier_ev": 1.162, "hole_barrier_ev": 3.11, "percent_with_a_gap": 100.0}, "partly_crystallised": false, "strongest_bragg_peak_of_the_cations": 0.175, "closest_pair_across_without_hydrogen": {"atoms": "S–Al", "angstrom": 2.82}, "hydrogens_on_no_anion": 0, "oxygens_with_two_or_more_hydrogens": 0, "quench_ps": 14.1, "structure_from_learned_potential": {"lattice_angstrom": [[10.97, 0.0, 0.0], [-5.485, 9.5, 0.0], [0.0, 0.0, 28.514]], "sites_fractional": [["W", 0.1791, 0.6752, 0.0554], ["S", 0.8455, 0.3405, 0.9998], ["S", 0.8465, 0.3398, 0.109], ["W", 0.3461, 0.0077, 0.0557], ["S", 0.0127, 0.6754, 0.001], ["S", 0.0118, 0.6728, 0.1103], ["W", 0.1792, 0.174, 0.0554], ["S", 0.8465, 0.8405, 0.0009], ["S", 0.8452, 0.8402, 0.1099], ["W", 0.3464, 0.5067, 0.0554], ["S", 0.0126, 0.173, 0.0003], ["S", 0.0126, 0.1749, 0.1098], ["W", 0.5125, 0.841, 0.0556], ["S", 0.1807, 0.5088, 0.0013], ["S", 0.1782, 0.5067, 0.1095], ["W", 0.5127, 0.3411, 0.0555], ["S", 0.1792, 0.007, 0.0011], ["S", 0.18, 0.0084, 0.1105], ["W", 0.6793, 0.6732, 0.0553], ["S", 0.346, 0.3404, 0.0007], ["S", 0.3458, 0.3408, 0.1102], ["W", 0.8461, 0.0074, 0.0555], ["S", 0.5131, 0.6741, 0.0011], ["S", 0.5126, 0.6739, 0.11], ["W", 0.6795, 0.1738, 0.055], ["S", 0.346, 0.8417, 0.001], ["S", 0.3459, 0.8409, 0.1104], ["W", 0.8457, 0.5071, 0.055], ["S", 0.5122, 0.1742, 0.0009], ["S", 0.5139, 0.175, 0.1102], ["W", 0.013, 0.8407, 0.056], ["S", 0.6791, 0.5068, 0.0003], ["S", 0.6796, 0.5076, 0.1099], ["W", 0.0118, 0.3396, 0.0545], ["S", 0.6795, 0.0065, 0.0009], ["S", 0.6795, 0.008, 0.1102], ["Ta", 0.7202, 0.8417, 0.2796], ["O", 0.0781, 0.7899, 0.8453], ["O", 0.1774, 0.2093, 0.6295], ["O", 0.2993, 0.0712, 0.3361], ["O", 0.2365, 0.1371, 0.2585], ["O", 0.9983, 0.1058, 0.5586], ["O", 0.6403, 0.723, 0.4513], ["O", 0.6009, 0.2341, 0.8366], ["O", 0.6605, 0.0474, 0.4151], ["O", 0.8541, 0.0539, 0.6297], ["O", 0.9066, 0.4592, 0.8111], ["O", 0.0383, 0.5396, 0.9176], ["O", 0.5937, 0.4645, 0.476], ["O", 0.3379, 0.7236, 0.6933], ["O", 0.4362, 0.7542, 0.3999], ["Ta", 0.3489, 0.4691, 0.7745], ["O", 0.4533, 0.526, 0.5691], ["O", 0.885, 0.557, 0.6112], ["Al", 0.1808, 0.6347, 0.7261], ["O", 0.3798, 0.5465, 0.4833], ["Ta", 0.0273, 0.6568, 0.4693], ["O", 0.0879, 0.8569, 0.3129], ["Ta", 0.8701, 0.1767, 0.5617], ["O", 0.9276, 0.2544, 0.395], ["Al", 0.735, 0.3795, 0.2441], ["Al", 0.3645, 0.9442, 0.4667], ["Al", 0.8349, 0.1386, 0.4415], ["O", 0.0351, 0.5355, 0.6886], ["O", 0.0479, 0.9711, 0.4888], ["Ta", 0.1075, 0.0352, 0.3039], ["Ta", 0.7153, 0.4714, 0.4298], ["Ta", 0.8186, 0.1155, 0.6906], ["O", 0.5667, 0.0535, 0.9057], ["O", 0.8319, 0.4629, 0.1957], ["O", 0.0112, 0.6871, 0.5307], ["Al", 0.5383, 0.89, 0.5442], ["O", 0.7688, 0.2567, 0.6937], ["O", 0.0625, 0.9425, 0.3938], ["Al", 0.363, 0.7123, 0.8435], ["Al", 0.1822, 0.5196, 0.9031], ["O", 0.604, 0.7236, 0.6431], ["Ta", 0.6282, 0.8504, 0.4092], ["O", 0.7271, 0.2096, 0.242], ["O", 0.5002, 0.5375, 0.7288], ["O", 0.2898, 0.3119, 0.8158], ["O", 0.4681, 0.8846, 0.4901], ["Ta", 0.1132, 0.3053, 0.3872], ["O", 0.0094, 0.9683, 0.6827], ["O", 0.8761, 0.2177, 0.4968], ["Al", 0.7323, 0.4086, 0.8289], ["O", 0.1844, 0.8281, 0.4481], ["O", 0.6281, 0.2873, 0.4128], ["O", 0.2875, 0.2615, 0.5423], ["O", 0.1807, 0.7226, 0.367], ["O", 0.0794, 0.9905, 0.7755], ["O", 0.879, 0.4716, 0.4524], ["Al", 0.8844, 0.6723, 0.572], ["O", 0.5587, 0.3338, 0.2552], ["Al", 0.931, 0.9299, 0.7388], ["O", 0.3948, 0.0044, 0.4074], ["Al", 0.1967, 0.4536, 0.486], ["Al", 0.1586, 0.8805, 0.7928], ["Ta", 0.2012, 0.9021, 0.3729], ["O", 0.8261, 0.009, 0.7406], ["Ta", 0.4879, 0.8035, 0.6536], ["O", 0.5789, 0.1396, 0.327], ["O", 0.3413, 0.0524, 0.5058], ["O", 0.1522, 0.4214, 0.546], ["O", 0.6217, 0.7854, 0.542], ["O", 0.8913, 0.7067, 0.4449], ["Ta", 0.2721, 0.3917, 0.586], ["O", 0.6584, 0.4673, 0.7864], ["O", 0.6813, 0.0524, 0.5608], ["Al", 0.5654, 0.1232, 0.3865], ["O", 0.6117, 0.9772, 0.6774], ["O", 0.163, 0.7585, 0.7571], ["O", 0.0106, 0.2483, 0.6939], ["Ta", 0.6833, 0.5638, 0.7326], ["Al", 0.2548, 0.6402, 0.3978], ["O", 0.7121, 0.6164, 0.5512], ["Al", 0.9427, 0.8943, 0.4403], ["O", 0.8748, 0.8169, 0.5994], ["O", 0.1579, 0.574, 0.4544], ["Al", 0.2399, 0.1601, 0.7803], ["O", 0.3614, 0.6753, 0.9062], ["O", 0.8934, 0.3169, 0.6054], ["O", 0.436, 0.6241, 0.8142], ["O", 0.3199, 0.0539, 0.8994], ["O", 0.1441, 0.9731, 0.5865], ["Ta", 0.6244, 0.4834, 0.3119], ["O", 0.8211, 0.7472, 0.7427], ["O", 0.612, 0.9262, 0.2721], ["Ta", 0.0129, 0.0147, 0.621], ["Al", 0.4089, 0.1923, 0.2883], ["O", 0.803, 0.5306, 0.8758], ["O", 0.2668, 0.2714, 0.7303], ["O", 0.4195, 0.8868, 0.8315], ["Al", 0.6872, 0.7329, 0.5907], ["O", 0.9146, 0.9726, 0.2866], ["O", 0.743, 0.8219, 0.2156], ["O", 0.2727, 0.458, 0.647], ["O", 0.1819, 0.5911, 0.8452], ["O", 0.695, 0.5506, 0.3743], ["O", 0.622, 0.6407, 0.287], ["O", 0.8399, 0.9782, 0.4355], ["O", 0.4271, 0.0501, 0.2538], ["O", 0.7896, 0.4804, 0.2953], ["O", 0.2201, 0.4876, 0.3677], ["O", 0.6954, 0.8412, 0.3514], ["O", 0.3167, 0.0568, 0.8023], ["Al", 0.1853, 0.3048, 0.6829], ["O", 0.1231, 0.1826, 0.3452], ["Ta", 0.9936, 0.5952, 0.8592], ["O", 0.737, 0.4803, 0.6871], ["Ta", 0.1948, 0.0693, 0.5296], ["O", 0.1578, 0.306, 0.4499], ["Ta", 0.5566, 0.602, 0.5056], ["Al", 0.5868, 0.0681, 0.275], ["O", 0.4317, 0.8259, 0.5945], ["O", 0.4494, 0.3383, 0.329], ["O", 0.1818, 0.3648, 0.9089], ["O", 0.2112, 0.497, 0.7498], ["Ta", 0.8735, 0.4316, 0.657], ["Ta", 0.4534, 0.0606, 0.855], ["H", 0.894, 0.563, 0.1959], ["H", 0.7833, 0.1967, 0.219], ["H", 0.7752, 0.8233, 0.1842], ["H", 0.3934, 0.0366, 0.222], ["H", 0.6561, 0.1317, 0.9142], ["H", 0.4362, 0.6878, 0.9269], ["H", 0.2174, 0.3334, 0.8834], ["H", 0.2213, 0.0089, 0.8917]]}, "structure_after_r2scan": {"lattice_angstrom": [[10.97, 0.0, 0.0], [-5.485, 9.5, 0.0], [0.0, 0.0, 28.514]], "sites_fractional": [["W", 0.2073, 0.7025, 0.0561], ["S", 0.8728, 0.3673, 0.0003], ["S", 0.8753, 0.3673, 0.11], ["W", 0.3743, 0.0353, 0.0562], ["S", 0.0408, 0.7032, 0.0013], ["S", 0.04, 0.7002, 0.1114], ["W", 0.2075, 0.2017, 0.0561], ["S", 0.8754, 0.8688, 0.0013], ["S", 0.8736, 0.8676, 0.1109], ["W", 0.3746, 0.5343, 0.0558], ["S", 0.0404, 0.1997, 0.0007], ["S", 0.0411, 0.2025, 0.1111], ["W", 0.5403, 0.8683, 0.0561], ["S", 0.2083, 0.5359, 0.0014], ["S", 0.2068, 0.5339, 0.1104], ["W", 0.5409, 0.3686, 0.0561], ["S", 0.207, 0.0345, 0.0014], ["S", 0.2082, 0.0357, 0.1116], ["W", 0.7073, 0.7011, 0.0557], ["S", 0.3742, 0.3674, 0.0008], ["S", 0.3744, 0.3685, 0.1112], ["W", 0.8745, 0.0354, 0.0563], ["S", 0.5412, 0.7021, 0.001], ["S", 0.5404, 0.701, 0.1108], ["W", 0.7075, 0.2015, 0.0558], ["S", 0.3739, 0.8692, 0.001], ["S", 0.3741, 0.8684, 0.1113], ["W", 0.8739, 0.5344, 0.0557], ["S", 0.5402, 0.2017, 0.001], ["S", 0.5417, 0.2023, 0.1112], ["W", 0.0414, 0.8683, 0.0567], ["S", 0.7073, 0.5345, 0.0006], ["S", 0.7077, 0.5356, 0.1107], ["W", 0.0401, 0.3669, 0.0551], ["S", 0.708, 0.0345, 0.0012], ["S", 0.7071, 0.0352, 0.1113], ["Ta", 0.7007, 0.8245, 0.2767], ["O", 0.0833, 0.7936, 0.8462], ["O", 0.1702, 0.2041, 0.6287], ["O", 0.2903, 0.0615, 0.338], ["O", 0.2086, 0.1197, 0.2621], ["O", 0.9924, 0.0968, 0.5574], ["O", 0.638, 0.7187, 0.451], ["O", 0.601, 0.2354, 0.8364], ["O", 0.6509, 0.0374, 0.4184], ["O", 0.8484, 0.048, 0.6282], ["O", 0.9093, 0.4574, 0.8123], ["O", 0.0465, 0.5467, 0.9176], ["O", 0.5846, 0.4561, 0.4755], ["O", 0.3358, 0.7165, 0.6973], ["O", 0.4306, 0.7464, 0.4026], ["Ta", 0.3423, 0.4633, 0.7744], ["O", 0.4528, 0.523, 0.5692], ["O", 0.8789, 0.549, 0.6098], ["Al", 0.1734, 0.6273, 0.7275], ["O", 0.3749, 0.5413, 0.4828], ["Ta", 0.0164, 0.6446, 0.4681], ["O", 0.0845, 0.842, 0.3121], ["Ta", 0.8579, 0.1637, 0.563], ["O", 0.9195, 0.2505, 0.3969], ["Al", 0.713, 0.3637, 0.2446], ["Al", 0.3471, 0.9347, 0.4679], ["Al", 0.8278, 0.1301, 0.4422], ["O", 0.0317, 0.5318, 0.6877], ["O", 0.0354, 0.9614, 0.4858], ["Ta", 0.0844, 0.0133, 0.3083], ["Ta", 0.7033, 0.4623, 0.4284], ["Ta", 0.8138, 0.1119, 0.6901], ["O", 0.5644, 0.0432, 0.9033], ["O", 0.8118, 0.4539, 0.1976], ["O", 0.0036, 0.6795, 0.5293], ["Al", 0.5242, 0.8781, 0.5464], ["O", 0.7625, 0.2517, 0.6936], ["O", 0.0474, 0.9286, 0.3884], ["Al", 0.3677, 0.7158, 0.8409], ["Al", 0.1922, 0.5298, 0.9027], ["O", 0.6002, 0.7126, 0.6444], ["Ta", 0.6236, 0.844, 0.408], ["O", 0.7041, 0.1943, 0.2408], ["O", 0.4923, 0.5272, 0.7281], ["O", 0.2856, 0.3075, 0.8155], ["O", 0.4401, 0.8696, 0.4951], ["Ta", 0.1039, 0.2963, 0.3889], ["O", 0.0006, 0.9639, 0.6826], ["O", 0.8679, 0.2057, 0.4979], ["Al", 0.7351, 0.4098, 0.8296], ["O", 0.1688, 0.8199, 0.4457], ["O", 0.6154, 0.2777, 0.4115], ["O", 0.2787, 0.2602, 0.5407], ["O", 0.1805, 0.713, 0.3659], ["O", 0.0749, 0.9865, 0.7756], ["O", 0.8683, 0.4621, 0.4508], ["Al", 0.8792, 0.6665, 0.5713], ["O", 0.5363, 0.3185, 0.2563], ["Al", 0.926, 0.9284, 0.7395], ["O", 0.3863, 0.9921, 0.4086], ["Al", 0.1921, 0.4477, 0.4866], ["Al", 0.1576, 0.8791, 0.7926], ["Ta", 0.1946, 0.889, 0.3724], ["O", 0.8255, 0.0129, 0.7413], ["Ta", 0.4828, 0.7908, 0.6563], ["O", 0.5783, 0.1169, 0.329], ["O", 0.3232, 0.0494, 0.5033], ["O", 0.1505, 0.4224, 0.5468], ["O", 0.6142, 0.7791, 0.5422], ["O", 0.8819, 0.696, 0.4423], ["Ta", 0.2697, 0.3896, 0.5857], ["O", 0.6632, 0.4719, 0.7869], ["O", 0.6683, 0.0427, 0.5612], ["Al", 0.5567, 0.1107, 0.3877], ["O", 0.6095, 0.9676, 0.6771], ["O", 0.1518, 0.7517, 0.7567], ["O", 0.0054, 0.2459, 0.6908], ["Ta", 0.6785, 0.5622, 0.7326], ["Al", 0.2508, 0.6305, 0.3982], ["O", 0.7078, 0.6106, 0.5499], ["Al", 0.9338, 0.8833, 0.4371], ["O", 0.8671, 0.8089, 0.5992], ["O", 0.1508, 0.5662, 0.4544], ["Al", 0.2363, 0.1558, 0.7801], ["O", 0.3713, 0.6854, 0.9036], ["O", 0.8822, 0.3067, 0.605], ["O", 0.4358, 0.6223, 0.8119], ["O", 0.3165, 0.0442, 0.8964], ["O", 0.1368, 0.9689, 0.5844], ["Ta", 0.6014, 0.4684, 0.3121], ["O", 0.8116, 0.7472, 0.7426], ["O", 0.5926, 0.9079, 0.2679], ["Ta", 0.0066, 0.0079, 0.6205], ["Al", 0.3823, 0.18, 0.2876], ["O", 0.8073, 0.5345, 0.8757], ["O", 0.2583, 0.2635, 0.7297], ["O", 0.4211, 0.8881, 0.8265], ["Al", 0.6774, 0.7209, 0.5907], ["O", 0.8957, 0.9488, 0.2882], ["O", 0.7361, 0.8092, 0.2138], ["O", 0.2719, 0.4544, 0.647], ["O", 0.1867, 0.5948, 0.844], ["O", 0.6743, 0.5409, 0.3743], ["O", 0.6002, 0.625, 0.2851], ["O", 0.8349, 0.9716, 0.4326], ["O", 0.408, 0.0373, 0.2568], ["O", 0.7653, 0.4623, 0.2967], ["O", 0.2148, 0.4776, 0.3686], ["O", 0.6805, 0.8305, 0.3493], ["O", 0.3156, 0.0546, 0.7999], ["Al", 0.1809, 0.3004, 0.6823], ["O", 0.1056, 0.168, 0.3478], ["Ta", 0.9976, 0.5973, 0.8596], ["O", 0.7362, 0.4793, 0.6876], ["Ta", 0.1775, 0.0669, 0.5278], ["O", 0.1496, 0.2969, 0.4517], ["Ta", 0.5522, 0.5972, 0.5048], ["Al", 0.5692, 0.0511, 0.2748], ["O", 0.4234, 0.8112, 0.5977], ["O", 0.4256, 0.3258, 0.3291], ["O", 0.1904, 0.3746, 0.9092], ["O", 0.2009, 0.4875, 0.7502], ["Ta", 0.8679, 0.4281, 0.6573], ["Ta", 0.4548, 0.0585, 0.8532], ["H", 0.8773, 0.5531, 0.1994], ["H", 0.7559, 0.1824, 0.2157], ["H", 0.7898, 0.8248, 0.1854], ["H", 0.3592, 0.0027, 0.2276], ["H", 0.6607, 0.1105, 0.9103], ["H", 0.4485, 0.7045, 0.9242], ["H", 0.2243, 0.3378, 0.885], ["H", 0.2182, 0.9767, 0.8906]]}, "definitions": "The barrier for holes is the channel's valence edge less the insulator's, and that for electrons is the insulator's conduction edge less the channel's. By our own rule, the glass's valence edge passes over one filled level for every 20 anions, which in oxides usually puts it 0.2 to 0.7 eV under the highest, and with nitrogen can put it further. Its conduction edge passes over up to as many empty levels that are spread over fewer than ten atoms.", "run_times": ["r²SCAN and HSE06 on the channel in our DFT code, 2 runs (3 to 12 atoms): 22 to 28 s each on 16 vCPUs (AMD EPYC, Intel Xeon).", "melt, quench and vibrations of the glass with PET-MAD, 6 runs (108 atoms): 1,697 to 1,790 s each on 4 vCPUs (AMD EPYC).", "r²SCAN relaxation of the glass in our DFT code, 6 runs (108 atoms): 125 to 575 s each on 16 vCPUs (AMD EPYC).", "levels of the glass in our DFT code, once with HSE06 and twice with dielectric-dependent PBE0, 6 runs (108 atoms): 189 to 618 s each on 16 vCPUs (AMD EPYC, Intel Xeon).", "melt and quench of the film with PET-MAD, 16 runs (132 atoms): 754 to 1,590 s each on 4 vCPUs (Intel Xeon).", "relaxation of the sheet on the film with PET-MAD and D3, 16 runs (168 atoms): 321 to 772 s each on 4 vCPUs (AMD EPYC).", "r²SCAN+rVV10 relaxation of the stack in our DFT code, 16 runs (168 atoms): 78 to 304 s each on 16 vCPUs (AMD EPYC, Intel Xeon)."]}